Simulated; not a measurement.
{"formula": "AgGaO2", "space_group": "P6_3/mmc", "property": "surface energy and band edges", "of": {"face": "(1 0 -1 0)", "termination": "AgO2, with 2 Ga at 0.86 Å beneath it as cut"}, "method": {"name": "r²SCAN on a slab, with HSE06 for the band edges that are marked so", "program": "dft", "known_error": "In our tests on ten faces, ionisation energies were on average 0.4 eV off in HSE06 and 0.8 in r²SCAN, and up to 1.1 and 1.7 too low (MgO), and seven faces' affinities 0.3 and 0.4 eV off on average, and up to 0.9 and 1.2; the surface energy is untested."}, "notes": ["The band edges are the crystal's own, and leave out the face's states in the gap.", "The cut breaks 10.8 Ga–O (1.99 Å) bonds per nm², besides 10.8 Ag–Ag (2.98 Å) contacts, for the two new faces together.", "The slab is bare and stoichiometric. A learned potential (PET-OMat) chose its cut and starting positions, from which r²SCAN relaxed it, with its middle held. A reconstruction may have been missed.", "The remaining notes are on the crystal's structure and ground state.", "r²SCAN puts Cu's and Ag's filled d levels too high, so such a compound's gap is typically 0.8 to 1.5 eV too narrow, and can close."], "structure": {"cell": {"a": 2.984, "c": 12.418}, "sites": [["Ag", "2c", "1/3", "2/3", 0.25], ["Ga", "2a", 0, 0, 0], ["O", "4f", "1/3", "2/3", 0.0808]], "relaxed_in": "r²SCAN", "starting_structure": "a calculated one from the Open Quantum Materials Database", "slab": {"atoms": 48, "thickness_A": 15.5, "surface_cell": {"a": 2.98, "b": 12.42, "gamma": 90.0}}}, "values": {"surface_energy_J_per_m2": 0.86, "ionisation_energy_eV": 5.86, "electron_affinity_eV": 4.72, "ionisation_energy_hse06_eV": 6.44, "electron_affinity_hse06_eV": 4.38, "gap_at_face_eV": 0.87, "filled_surface_states_above_valence_top_eV": 0.26, "tensile_surface_stress_averaged_over_directions_N_per_m": 1.7, "outer_atoms_move_out_from_slab_middle_A": {"Ag": 0.04, "O": -0.02}}, "ground_state": {"method": "r²SCAN", "program": "dft", "energy_above_hull_meV_per_atom": 0, "magnetic_order": "none"}, "run_times": {"this_property": ["The learned potential PET-OMat, first guess at the structure, which DFT may not use (8 atoms): 8 s on 4 vCPUs (AMD EPYC).", "The learned potential PET-OMat, screening and relaxations of candidate slabs, 3 runs (at most 128 atoms): from 85 s (1 face) to 7.3 min (13 faces) on 16 vCPUs, summing to 10 min.", "r²SCAN relaxation in a fixed cell, 6 runs (cell with vacuum): from 14 s (32 atoms, 12 k-points, 4 steps) to 92 s (112 atoms, 8 k-points, 5 steps) on 16 vCPUs (AMD EPYC), summing to 5.0 min.", "r²SCAN single point, 10 runs (cell with vacuum): from 14 s (88 atoms, 2 k-points) to 3.5 min (56 atoms, 95 k-points) on 16 vCPUs, summing to 11 min.", "r²SCAN single point, 6 runs: from 8 s (8 atoms, 140 k-points) to 78 s (8 atoms, 2,470 k-points) on 4 vCPUs, summing to 2.8 min.", "r²SCAN single point with band energies, 3 runs (cell with vacuum): from 40 s (48 atoms, 30 k-points, bands at 27 k-points) to 2.6 min (136 atoms, 6 k-points, bands at 14 k-points) on 16 vCPUs, summing to 5.5 min.", "r²SCAN single point with band energies, 2 runs (8 atoms, bands at 1 k-point): 5 s (243 k-points) and 5 s (98 k-points) on 4 vCPUs (Intel Xeon).", "HSE06 single point with band energies (8 atoms, 243 k-points, bands at 2 k-points): 17 s on 16 vCPUs (AMD EPYC).", "HSE06 single point with band energies (8 atoms, 243 k-points, bands at 1 k-point): 16 s on 16 vCPUs (AMD EPYC).", "HSE06 single point, 3 runs (cell with vacuum): from 69 s (32 atoms, 12 k-points) to 4.9 min (80 atoms, 6 k-points) on 16 vCPUs, summing to 7.9 min.", "Together these used 11 vCPU-hours.", "These runs were for 4 cuts of its faces together."]}}